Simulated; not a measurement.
{"material": "amorphous SiO₂/largely crystalline HfO₂ with an oxide layer of 50% La and 50% Lu, at 3.6×10¹⁴ cations/cm²", "family": "thinner and thicker dipole layers between amorphous silica and largely crystalline hafnia", "design": {"dopant": "Lu", "codopant": "La", "share": 50, "cations": 4}, "added_cations_1e14_per_cm2": {"La": 1.81, "Lu": 1.81}, "method": "Learned potentials made this structure. NEP89 quenched the two films, and PET-MAD relaxed them, and then, with every mass set to 25 u, melted the middle of the stack at 5000 K, held it at 3200 K for 4.5 ps, cooled it to 1400 K in 9 ps and then to 100 K, and relaxed it. r²SCAN at 500 eV (PAW, Γ point, dipole correction) then relaxed it for up to 12 steps, towards 0.12 eV/Å. Atoms tagged 0 stayed where the potentials put them, and those tagged 2 moved as one body. The undoped stacks' and crystalline oxides' values were calculated beforehand in the DFT code, with the same PAW files. A threshold shift is the vacuum step of a blank, which is the same stack with a layer of HfO₂, less this stack's. The blank's layer has as many cations as this one. What HSE06 adds to the blank is taken from a blank with eight. No cell was tested for whether bonds still join the silica to the hafnia.", "check_against_measurements": "At this dose the method failed its check. With La, Al and Y, mean shifts from the blank were 0.165 V off, where predicting no shift gives 0.166, though the three came out in the measured order. From the stack with no layer, which wasn't the check's zero, they were 0.05 V off. The measured values were interpolated or scaled from other doses, and the other elements and quantities are unchecked at this one. Measured with La alone, in other stacks: −55 mV for each 10¹⁴/cm² (Suarez-Segovia et al., IEEE Electron Device Letters), and −0.35 V from a cap of unknown dose (Sato et al., VLSI Symposium 2008). No measured shift was compared for Lu.", "limits": "There is no silicon channel, gate metal or fixed charge, and the layer was put at the interface by hand. The potentials have no explicit long-range electrostatics. PET-MAD's energies favour large dipoles more than r²SCAN's do, so it probably exaggerates differences between layers. The slab's free faces can set its gap. The melt's height is fixed by an assumed volume for each oxide, which the added thickness mostly repeats.", "note": "This is one small glass. Its step scatters from glass to glass by 0.6 to 1.2 V, depending on the layer, so only the mean of many is a prediction. A state's shares are as the DFT code divides it among the atoms, and another division would give other shares.", "zero_of_the_shifts": "The blank only adds HfO₂ to HfO₂, which should shift nothing, yet its vacuum step lies 0.21 ± 0.05 V from that of the stack with no layer, for an unknown cause. So the zero of these shifts is unsure by about that much, and those from the blank were mostly more negative than the measured ones.", "threshold_shift_of_all_cells_V": {"mean": -0.319, "standard_error": 0.07, "cells": 128, "mean_from_the_stack_with_no_layer": -0.106}, "r2SCAN": {"vacuum_step_hafnia_less_silica_eV": -1.944, "slab_gap_eV": 3.487, "highest_filled_state_shares": {"O": 0.88, "Si": 0.03, "Hf": 0.01, "Lu": 0.08, "La": 0.0}, "lowest_empty_state_shares": {"O": 0.47, "Si": 0.01, "Hf": 0.52, "Lu": 0.0, "La": 0.01}, "threshold_shift_V": 1.183, "largest_force_left_eV_per_angstrom": 0.109, "dopants": {"La": {"effective_coordination_number": 4.59, "oxygen_bond_angstrom": 2.419, "share_of_its_oxygens_on_Si": 0.73, "share_of_its_oxygens_on_Hf": 0.64}, "Lu": {"effective_coordination_number": 5.32, "oxygen_bond_angstrom": 2.202, "share_of_its_oxygens_on_Si": 0.83, "share_of_its_oxygens_on_Hf": 0.42}}, "Si_O_Si_bridges": 40, "oxygens_on_one_Si": 16, "O_O_bonds": 0}, "structure_from_the_learned_potentials": {"cell_angstrom": [10.5, 10.5, 28.0], "elements": "O Si O O O Si Si Si Si O O Si O O Si O O Si O O O Si O O O O O Si Si Si O O O O O Si O Si O Si O O O Si Si O O O Si Si O O Si O Si O O O O O O Si O O Si O O O O O O Si Hf O O Hf O Hf O Hf O O Hf O Hf O O O O O Hf Hf Hf O O Hf O O O Hf O Hf O Hf O O O O Hf Hf Hf Hf O Hf O O O Hf O O O O O Hf O Hf O O O O Hf O O O O Hf O O O O O Hf O O O Lu O O O La O La Lu O", "tags": "0001011010000111101011011110001101000101110000011001111010000110010101112222112111222211111122212211222211112211122221122121221111122111212222111111111111", "positions_angstrom": [[9.705, 2.914, 5.29], [5.353, 4.503, 6.701], [2.316, 9.972, 5.815], [6.142, 3.34, 10.374], [0.91, 6.389, 7.631], [6.415, 5.134, 13.672], [2.373, 8.603, 10.804], [0.956, 6.766, 6.032], [10.032, 8.688, 11.144], [6.154, 0.969, 7.896], [7.594, 1.298, 5.728], [10.492, 2.656, 8.44], [0.578, 3.699, 7.345], [6.727, 8.377, 10.375], [4.744, 2.583, 10.771], [2.069, 4.983, 9.763], [2.285, 10.08, 10.113], [9.18, 1.547, 6.067], [5.305, 10.251, 10.146], [6.654, 5.392, 6.322], [1.15, 3.325, 11.648], [6.002, 10.207, 14.055], [1.204, 1.643, 8.818], [4.916, 1.581, 11.978], [6.863, 6.486, 12.978], [1.075, 8.569, 11.846], [9.446, 4.842, 11.915], [7.882, 5.614, 7.327], [3.874, 9.891, 6.352], [2.011, 6.292, 8.816], [7.838, 4.782, 14.534], [6.679, 5.999, 10.15], [5.508, 2.968, 6.184], [2.271, 5.494, 12.555], [10.183, 0.298, 5.717], [0.75, 9.684, 6.28], [4.953, 0.424, 5.649], [7.646, 7.254, 9.673], [9.308, 1.839, 7.665], [2.279, 4.461, 11.33], [9.732, 8.246, 15.461], [3.741, 3.736, 11.382], [0.666, 5.363, 5.208], [6.073, 1.426, 6.331], [3.725, 6.947, 6.514], [9.153, 5.271, 6.482], [5.13, 4.514, 8.322], [1.72, 7.51, 9.821], [10.024, 3.417, 11.457], [10.303, 4.247, 6.024], [4.221, 5.457, 6.056], [9.847, 3.177, 9.835], [0.986, 0.06, 9.265], [9.22, 8.674, 12.559], [6.351, 4.585, 9.422], [3.804, 10.355, 7.916], [10.206, 10.071, 10.244], [2.442, 7.147, 5.578], [4.506, 8.368, 6.277], [0.769, 9.697, 7.914], [0.193, 8.203, 5.814], [5.441, 9.021, 11.152], [4.66, 0.579, 14.484], [7.91, 7.113, 7.978], [4.909, 0.551, 8.865], [1.844, 7.254, 15.969], [7.689, 4.542, 8.548], [4.206, 1.918, 9.404], [3.37, 6.848, 8.11], [3.925, 8.325, 11.207], [9.18, 7.534, 10.284], [0.238, 6.977, 15.835], [0.885, 6.556, 22.353], [0.877, 2.554, 20.785], [0.885, 5.079, 20.969], [4.383, 1.302, 22.366], [9.629, 4.596, 19.172], [2.863, 0.872, 15.639], [2.635, 5.405, 22.785], [0.899, 0.342, 18.705], [4.42, 4.571, 17.163], [1.864, 1.344, 17.356], [6.133, 3.965, 21.259], [6.135, 0.154, 22.792], [0.882, 1.299, 22.365], [7.881, 10.332, 20.971], [4.636, 7.437, 17.679], [1.461, 0.066, 14.636], [2.47, 9.587, 19.166], [2.4, 6.763, 18.633], [4.194, 5.687, 18.753], [6.123, 3.533, 17.051], [7.884, 6.555, 22.356], [4.38, 7.803, 20.778], [0.883, 10.334, 20.964], [7.948, 5.737, 18.783], [2.632, 2.596, 22.74], [7.878, 2.555, 20.78], [10.213, 6.698, 17.446], [7.938, 2.716, 13.924], [6.136, 7.845, 22.733], [7.883, 1.304, 22.364], [4.384, 10.33, 20.976], [2.633, 3.964, 21.264], [0.846, 4.231, 17.05], [6.281, 2.672, 15.348], [9.619, 1.642, 18.357], [6.49, 3.684, 12.853], [6.133, 9.217, 21.261], [9.632, 9.22, 21.25], [7.737, 0.659, 18.897], [9.686, 3.17, 17.074], [7.883, 10.113, 17.13], [4.384, 6.55, 22.36], [2.627, 7.848, 22.73], [9.626, 2.6, 22.742], [7.879, 7.805, 20.771], [1.002, 5.328, 18.692], [2.664, 4.336, 19.2], [9.634, 5.41, 22.783], [4.383, 5.079, 20.97], [7.588, 7.45, 17.806], [9.634, 7.85, 22.72], [2.666, 8.446, 17.514], [4.38, 2.551, 20.78], [2.632, 9.216, 21.256], [4.929, 4.996, 14.331], [2.942, 2.724, 14.879], [0.044, 5.854, 14.73], [6.516, 2.034, 18.231], [5.87, 8.976, 17.201], [9.635, 0.156, 22.781], [6.134, 5.404, 22.784], [9.525, 9.678, 19.186], [0.726, 9.367, 17.331], [9.224, 8.671, 17.437], [2.629, 0.153, 22.784], [7.987, 4.385, 17.254], [7.883, 5.082, 20.968], [0.886, 7.804, 20.767], [6.13, 2.596, 22.734], [9.632, 3.967, 21.264], [6.163, 4.954, 19.1], [9.354, 2.283, 15.384], [6.271, 9.726, 19.082], [8.959, 6.358, 13.205], [5.812, 9.397, 12.663], [6.244, 9.132, 15.26], [7.337, 0.698, 13.883], [2.559, 5.073, 14.747], [9.336, 2.28, 12.462], [9.87, 10.404, 13.997], [4.742, 2.661, 13.713], [3.971, 9.806, 16.776]]}, "structure_after_r2SCAN": {"cell_angstrom": [10.5, 10.5, 28.0], "elements": "O Si O O O Si Si Si Si O O Si O O Si O O Si O O O Si O O O O O Si Si Si O O O O O Si O Si O Si O O O Si Si O O O Si Si O O Si O Si O O O O O O Si O O Si O O O O O O Si Hf O O Hf O Hf O Hf O O Hf O Hf O O O O O Hf Hf Hf O O Hf O O O Hf O Hf O Hf O O O O Hf Hf Hf Hf O Hf O O O Hf O O O O O Hf O Hf O O O O Hf O O O O Hf O O O O O Hf O O O Lu O O O La O La Lu O", "tags": "0001011010000111101011011110001101000101110000011001111010000110010101112222112111222211111122212211222211112211122221122121221111122111212222111111111111", "positions_angstrom": [[9.705, 2.914, 5.29], [5.353, 4.503, 6.701], [2.316, 9.972, 5.815], [6.177, 3.315, 10.319], [0.91, 6.389, 7.631], [6.422, 5.523, 13.531], [2.376, 8.608, 10.82], [0.956, 6.766, 6.032], [10.014, 8.784, 11.116], [6.154, 0.969, 7.896], [7.594, 1.298, 5.728], [10.492, 2.656, 8.44], [0.578, 3.699, 7.345], [6.692, 8.406, 10.359], [4.763, 2.61, 10.716], [2.063, 4.973, 9.736], [2.287, 10.079, 10.114], [9.18, 1.547, 6.067], [5.287, 10.288, 10.164], [6.654, 5.392, 6.322], [1.178, 3.383, 11.64], [5.966, 10.587, 13.961], [1.204, 1.643, 8.818], [4.973, 1.704, 11.982], [6.886, 6.849, 12.799], [1.043, 8.594, 11.827], [9.436, 4.849, 11.979], [7.882, 5.614, 7.327], [3.874, 9.891, 6.352], [2.011, 6.292, 8.816], [7.83, 5.176, 14.4], [6.664, 6.01, 10.139], [5.508, 2.968, 6.184], [2.312, 5.585, 12.484], [10.183, 0.298, 5.717], [0.75, 9.684, 6.28], [4.953, 0.424, 5.649], [7.616, 7.277, 9.673], [9.308, 1.839, 7.665], [2.309, 4.509, 11.302], [9.712, 8.822, 15.358], [3.781, 3.798, 11.331], [0.666, 5.363, 5.208], [6.073, 1.426, 6.331], [3.725, 6.947, 6.514], [9.153, 5.271, 6.482], [5.13, 4.514, 8.322], [1.751, 7.498, 9.844], [10.059, 3.473, 11.426], [10.303, 4.247, 6.024], [4.221, 5.457, 6.056], [9.872, 3.245, 9.816], [1.009, 0.069, 9.244], [9.194, 8.917, 12.501], [6.353, 4.593, 9.409], [3.804, 10.355, 7.916], [10.204, 10.138, 10.207], [2.442, 7.147, 5.578], [4.506, 8.368, 6.277], [0.769, 9.697, 7.914], [0.193, 8.203, 5.814], [5.446, 9.081, 11.191], [4.64, 0.978, 14.417], [7.91, 7.113, 7.978], [4.909, 0.551, 8.865], [1.811, 7.822, 15.862], [7.689, 4.542, 8.548], [4.184, 1.92, 9.386], [3.37, 6.848, 8.11], [3.926, 8.369, 11.275], [9.145, 7.555, 10.356], [0.208, 7.552, 15.71], [0.778, 7.209, 22.235], [0.77, 3.207, 20.667], [0.778, 5.732, 20.851], [4.276, 1.955, 22.248], [9.519, 5.199, 19.052], [2.845, 1.349, 15.538], [2.527, 6.059, 22.667], [0.826, 0.941, 18.566], [4.318, 5.134, 17.002], [1.84, 1.886, 17.236], [6.025, 4.618, 21.141], [6.028, 0.807, 22.674], [0.774, 1.952, 22.247], [7.774, 10.986, 20.853], [4.557, 7.98, 17.607], [1.449, 0.562, 14.519], [2.38, 10.189, 19.063], [2.308, 7.333, 18.547], [4.097, 6.226, 18.613], [6.046, 4.106, 16.803], [7.776, 7.208, 22.238], [4.272, 8.456, 20.66], [0.776, 10.987, 20.846], [7.83, 6.305, 18.643], [2.524, 3.249, 22.622], [7.771, 3.208, 20.662], [10.167, 7.278, 17.313], [7.935, 3.087, 13.769], [6.028, 8.498, 22.615], [7.775, 1.957, 22.246], [4.277, 10.983, 20.858], [2.526, 4.617, 21.146], [0.759, 4.787, 16.934], [6.293, 3.095, 15.203], [9.545, 2.252, 18.215], [6.482, 4.07, 12.713], [6.026, 9.87, 21.143], [9.525, 9.873, 21.132], [7.661, 1.254, 18.747], [9.58, 3.764, 16.92], [7.804, 10.688, 17.014], [4.276, 7.203, 22.242], [2.52, 8.501, 22.612], [9.518, 3.253, 22.624], [7.772, 8.458, 20.653], [0.901, 5.907, 18.562], [2.555, 4.909, 19.079], [9.527, 6.063, 22.665], [4.275, 5.732, 20.852], [7.514, 8.035, 17.709], [9.526, 8.504, 22.602], [2.586, 9.009, 17.439], [4.272, 3.204, 20.662], [2.524, 9.869, 21.138], [4.974, 5.406, 14.262], [2.993, 3.208, 14.804], [0.025, 6.404, 14.624], [6.496, 2.665, 18.036], [5.802, 9.506, 17.128], [9.527, 0.809, 22.663], [6.026, 6.057, 22.666], [9.43, 10.276, 19.061], [0.657, 9.947, 17.229], [9.153, 9.258, 17.303], [2.521, 0.806, 22.666], [7.881, 4.989, 17.097], [7.775, 5.736, 20.85], [0.778, 8.458, 20.649], [6.023, 3.249, 22.616], [9.524, 4.62, 21.146], [6.056, 5.525, 18.98], [9.33, 2.844, 15.246], [6.173, 10.359, 18.978], [8.99, 6.604, 13.032], [5.801, 9.619, 12.658], [6.204, 9.559, 15.21], [7.293, 1.082, 13.773], [2.605, 5.533, 14.73], [9.354, 2.324, 12.386], [9.886, 10.791, 13.749], [4.736, 3.03, 13.565], [3.918, 10.344, 16.716]]}, "run_times": ["melt and quench of 2 cells with the learned potential PET-MAD, 64 runs (154 atoms): 2,233 to 4,545 s each on 4 vCPUs (AMD EPYC, Intel Xeon).", "r²SCAN relaxation, 128 runs (154 atoms): 103 to 852 s each on 16 vCPUs (AMD EPYC, Intel Xeon).", "HSE06 single point, 4 runs (154 atoms): 422 to 694 s each on 16 vCPUs (AMD EPYC)."]}